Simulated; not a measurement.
{"formula": "CsSnSbSe3", "space_group": "P2_1/m", "property": "Mössbauer parameters", "of": {"nucleus": "121Sb"}, "method": {"name": "r²SCAN+rVV10", "program": "dft", "known_error": "In our tests its isomer shifts missed 16 measured ones by 0.5 mm/s on average, and its quadrupole couplings missed 83 measured ones of various elements, three of them Sb's, by 10% in the median."}, "notes": ["The parameters are for atoms at rest. Velocities are for the γ ray of 37.13 keV. The coupling is eQVzz, for the ground level's tabulated quadrupole moment Q of −543 mb (Stone, IAEA, INDC(NDS)-0833, 2021).", "The isomer shift is against InSb, from the density at the nucleus by a straight line that is fitted to the measured shifts of 16 sites. In our tests that line put InSb itself at +0.47 mm/s, and not at zero. How well it ranks similar crystals hasn't been tested.", "Spin–orbit coupling is left out, which can move the gradients at and beside Sn and Sb. In our tests it moved some heavy elements' by next to nothing, and Bi's in Bi₂Se₃ by over half.", "The remaining notes are on the crystal's structure and ground state.", "Without spin–orbit coupling, a narrow gap in r²SCAN+rVV10 of a compound of Sb, Te, Hg or Tl can be too wide as well as too narrow."], "values": {"sites": {"Sb": {"isomer_shift_mm_per_s": -8.08, "quadrupole_coupling_mm_per_s": 2.03, "Vzz_1e21_V_per_m2": -4.63, "asymmetry": 0.07, "Vzz_axis": "along c (towards a neighbouring Se)"}}}, "structure": {"cell": {"a": 9.107, "b": 4.143, "c": 11.613, "beta": 112.19}, "sites": [["Cs", "2e", 0.2218, 0.25, 0.2625], ["Sn", "2e", 0.1413, 0.25, 0.5541], ["Sb", "2e", 0.6266, 0.25, 0.1499], ["Se", "2e", 0.1353, 0.25, 0.7824], ["Se", "2e", 0.6143, 0.25, 0.9143], ["Se", "2e", 0.6505, 0.25, 0.4225]], "relaxed_in": "r²SCAN+rVV10", "starting_structure": "a calculated one from the Alexandria database"}, "ground_state": {"method": "r²SCAN+rVV10", "program": "dft", "energy_above_hull_meV_per_atom": 42, "magnetic_order": "none"}, "notes_on_the_results": {"notes": ["By Löwdin's projections, Sb's valence shell holds 1.95 s and 2.38 p electrons, of which the p orbital along the axis of Vzz holds 0.80 electrons, and the two across it 0.79 each on average. These counts move charge from anions to cations, so they compare only between sites with like neighbours, and to about 0.03 electron. In our tests an imbalance of under 0.2 electron followed the gradient poorly. In a few test crystals an s electron was worth about −19 mm/s of shift, and a p electron +1."]}, "run_times": {"this_property": ["r²SCAN+rVV10 single point with electric field gradients (12 atoms, 120 k-points): 18 s on 16 vCPUs (Intel Xeon).", "r²SCAN+rVV10 single point (12 atoms, 120 k-points): 9 s on 16 vCPUs (AMD EPYC).", "Together these used 7.2 vCPU-minutes."]}}